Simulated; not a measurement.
{"formula": "Ca2CuO2F2", "space_group": "I4/mmm", "property": "orbital make-up of the electronic states", "method": {"name": "r²SCAN+U (U = 3 eV on Cu), with Löwdin's projections of the states", "program": "our DFT code", "known_error": "In our tests on eleven compounds of Cr to Ni, VASP's U, which acts on other orbitals than our DFT code's, gave the d states 1 to 9 points more of the valence edge, in one made the lowest empty state another band's, and moved the d states' centre up by up to 0.4 eV and the anion's p down by up to 0.6 in the five where those were compared, while another choice of orbitals often changes a share by 10 to 60% of itself."}, "notes": ["Our DFT code projects the states on free atoms' orbitals, made orthogonal by Löwdin's method, and our own script averages over energy, so counts and shares are approximate.", "A shell's centre is the mean energy of the middle 80% of its filled states, over all its element's atoms, and its marks are the means around their 10% and 90% points. Its count includes its share of the bonds, so a formally empty shell has one too.", "What a shell has below the lowest energy that is counted, as in the 2s bands of N, O and F, is left out, so its count can be short.", "Energies are from the valence-band top, and states are counted down to −12 eV. A shell may have gaps between its marks, so its centre is a mean and needn't be a level. Weight in a distant band can pull a mark far out, and the centre too.", "The U lowers the filled states of the shell that it acts on and raises the empty ones, so these figures depend on its size.", "The shares of the highest filled and the lowest empty state are means over any states that are degenerate with them. Those within 0.3 eV can differ, since a flatter band nearby can outweigh that state.", "The rest of the states lies in shells that aren't named, such as most elements' outer s, or in no orbital, as between the atoms. Most metals' empty p shells aren't projected on, so their neighbours' counts and shares take in part of that weight.", "The empty d shell of Ca is projected on for the shares, and not for the counts.", "The d shell of Ca is wide enough to take in part of the neighbours' states, so its weight in the filled states can be too high.", "The remaining notes are on the crystal's structure and ground state.", "In our tests on ten oxides and oxychlorides of divalent Cu, the gap in r²SCAN with a U missed measured ones by 0.4 eV on average, and was from 1.0 too narrow to 0.4 too wide.", "r²SCAN+U can choose the wrong magnetic order, or give one to a crystal that really has none."], "caution": "The crystal's structure or ground state is in some doubt; see the notes after the results.", "structure": {"cell": {"a": 3.848, "c": 11.754}, "sites": [["Ca", "4e", 0, 0, 0.3652], ["Cu", "2a", 0, 0, 0], ["O", "4c", 0, 0.5, 0], ["F", "4d", 0, 0.5, 0.25]], "relaxed_in": "r²SCAN+U (U = 3 eV on Cu)", "starting_structure": "a calculated one, made by putting other elements into a structure from the Materials Project or the Crystallography Open Database and relaxing it with the learned potential PET-OMat"}, "values": {"filled_shells": {"Cu 3d": {"electrons_per_atom": 9.2, "centre_eV": -4.04, "lower_mark_eV": -5.7, "upper_mark_eV": -1.7}, "O 2p": {"electrons_per_atom": 5.3, "centre_eV": -2.65, "lower_mark_eV": -5.5, "upper_mark_eV": -1.0}, "F 2p": {"electrons_per_atom": 5.8, "centre_eV": -4.68, "lower_mark_eV": -5.5, "upper_mark_eV": -3.8}}, "shares_within_0.3_eV_of_the_valence_band_top_percent": {"O 2p": 73, "Cu 3d": 22, "Ca 3d": 1, "the rest": 4}, "shares_within_0.3_eV_of_the_conduction_band_bottom_percent": {"Cu 3d": 66, "O 2p": 17, "the rest": 17}, "shares_of_the_highest_filled_state_percent": {"O 2p": 76, "Cu 3d": 21, "the rest": 3}, "shares_of_the_lowest_empty_state_percent": {"Cu 3d": 68, "O 2p": 12, "the rest": 19}}, "ground_state": {"method": "r²SCAN+U", "program": "our DFT code", "energy_above_hull_meV_per_atom": 13, "magnetic_order": "antiferromagnetic"}, "notes_on_the_results": {"notes": ["The remaining notes are on the crystal's structure and ground state.", "The electrons with a U may settle in several states, and this is the lowest that a search found in this cell."]}, "run_times": {"this_property": ["Our DFT code, r²SCAN+U single point with density of states, 2 runs (14 atoms, 6×6×6 k-mesh, 1,210-point k-mesh for the density of states, spin-polarised): 28 to 37 s each on 16 vCPUs (AMD EPYC).", "Of these, the runs added for the analysis of the shells (methods run: r²SCAN+U) used 7.5 vCPU-minutes.", "Of these, the runs added for the analysis of the band edges (methods run: r²SCAN+U) used 9.9 vCPU-minutes.", "A calculation may also rest on runs that weren't added for it."]}}